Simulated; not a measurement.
{"formula": "Sr5V3O12F", "space_group": "P6_3/m", "property": "vacancy", "of": {"defect": "F vacancy", "charge": 0}, "method": {"name": "r²SCAN supercell, relaxed in a fixed cell", "program": "dft", "known_error": "In 25 pure metals the vacancy's energy was 0.3 eV from the measured one on average and up to 1.1 eV off, and five vacancies other than O's in compounds with a gap were 0.2 to 1.1 eV too low; no alloy or metallic compound was checked, and of magnetic compounds only two oxides, whose O vacancies were 0.3 and 0.9 eV too high."}, "notes": ["It is in a supercell of 84 atoms that repeats every 10.0 Å.", "In the compound the chemical potential of F is at most its element's, and wherever it is lower, the vacancy costs less by as much.", "Only the neutral defect was calculated, though in a crystal with a gap a charged one may cost less.", "The remaining notes are on the crystal's structure and ground state.", "In our tests on thirteen oxides of pentavalent V, the gap in r²SCAN was from 13% narrower than the measured one to 30% wider, and more often wider."], "structure": {"cell": {"a": 10.008, "c": 7.43}, "sites": [["Sr", "4f", "1/3", "2/3", 0.0011], ["Sr", "6h", 0.0097, 0.2494, 0.25], ["V", "6h", 0.3991, 0.3678, 0.25], ["O", "6h", 0.1656, 0.6825, 0.25], ["O", "6h", 0.5297, 0.1268, 0.25], ["O", "12i", 0.0918, 0.3411, 0.5675], ["F", "2a", 0, 0, 0.25]], "relaxed_in": "r²SCAN", "starting_structure": "a calculated one from the Materials Project"}, "values": {"formation_energy_with_its_atom_put_in_its_element_eV": 6.39, "the_same_with_no_atom_moved_eV": 6.67, "element_as": "F₂ molecules", "change_of_net_moment_muB": 1.0}, "ground_state": {"method": "r²SCAN", "program": "dft", "energy_above_hull_meV_per_atom": 0, "magnetic_order": "none"}, "notes_on_the_results": {"notes": ["Relaxing moves the nearest atoms: 3 Sr by 0.13 to 0.43 Å outwards. The distances that shorten by 0.4 Å or more, to under 3.6 Å, are 1 O–Sr from 2.97 to 2.56 Å, 1 O–Sr from 3.58 to 2.70 Å, 1 O–Sr from 3.58 to 3.17 Å and 1 O–Sr from 3.80 to 3.35 Å. One further O atom moves by 1.1 Å.", "The crystal's gap in r²SCAN is 4.42 eV, and the vacancy leaves 2.0 electrons in it, about 0.4 eV above the valence band, and 1.0 electrons in it, about 3.8 eV above the valence band. Further filled levels lie up to about 0.3 eV above the valence band.", "A learned potential (PET-OMat) gave DFT its first guess. It also pushed the atoms around this vacancy to look for other minima, and the lowest that it reached in that way led DFT to the form that counts. Such a search can miss a still lower one. Also relaxed: the same site from its first guess, 0.28 eV higher (its largest move is Sr's 0.28 Å and its highest filled level lies about 4.2 eV above the valence band)."]}, "run_times": {"this_property": ["The learned potential PET-OMat, relaxations of a supercell with a vacancy (83 atoms, 1 defect position): 4.8 min on 16 vCPUs (AMD EPYC).", "r²SCAN relaxation in a fixed cell, 5 runs (2×2×2 k-mesh): from 25 s (83 atoms, spin-polarised, 5 steps) to 8.1 min (83 atoms, spin-polarised, 16 steps) on 16 vCPUs, summing to 11 min.", "r²SCAN single point, 7 runs (83 atoms, spin-polarised): from 30 s to 4.1 min (both of those: 2×2×2 k-mesh) on 16 vCPUs, summing to 14 min.", "r²SCAN single point, 2 runs (42 atoms): 28 s (16 k-points) and 45 s (36 k-points) on 4 vCPUs (Intel Xeon).", "Together these used 8.1 vCPU-hours.", "Its runs, timed or not, include those on the perfect crystal, but not any shared ones behind its element's energy."]}}